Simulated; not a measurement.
{"formula": "KNiPaTe3", "space_group": "P2_1/m", "property": "band gap", "method": {"name": "HSE06, without phonons or spin–orbit coupling", "program": "dft", "known_error": "We have no test on such magnets, and in our tests on four magnetic dioxides of actinides HSE06 missed the measured gap by 0.3 eV on average."}, "notes": ["The least direct gap is taken within one spin.", "HSE06's band edges were sought on its k-mesh, at points where the ground state's bands lie at or near their edges, and where its own levels pointed to a narrower gap. So a place that symmetry doesn't fix is usually taken from those bands, and is only rough.", "HSE06 can open a false gap in a magnetic chalcogenide, pnictide or intermetallic compound of V, Cr, Fe, Co or Ni that is really a metal, or make a real gap far too wide: in one of our tests three times the measured one.", "HSE06 with spin–orbit coupling isn't set up here for magnets.", "Spin–orbit coupling, which is left out, splits a partly filled f shell, and may change this gap markedly.", "Coordinates of k are in the reciprocal axes of the conventional cell.", "The remaining notes are on the crystal's structure and ground state.", "Few compounds of Pa have been made, so a missing competing phase is likelier than usual.", "A partly filled 5f shell has several states in r²SCAN, and a calculation can end in one that is up to 0.1 eV per atom above the lowest, with another gap and another ranking of the magnetic orders. In our tests, r²SCAN's volumes for metals with moments on uranium, plutonium or americium ran from 6% too small to 15% too large.", "The ground state's moments on protactinium are the spins alone, without the orbital moments that spin–orbit coupling brings. The real moments on protactinium, and their order, may be quite different, and in many such metals they vanish.", "DFT can miss strong correlation in the 5f bands of protactinium, so the real states at the Fermi level may be quite different."], "caution": "The crystal's structure or ground state is in some doubt; see the notes after the results.", "structure": {"cell": {"a": 9.59, "b": 4.145, "c": 10.261, "beta": 111.69}, "sites": [["K", "2e", 0.2256, 0.25, 0.2641], ["Ni", "2e", 0.1104, 0.25, 0.6362], ["Pa", "2e", 0.7028, 0.25, 0.1715], ["Te", "2e", 0.0894, 0.25, 0.8744], ["Te", "2e", 0.5433, 0.25, 0.8427], ["Te", "2e", 0.8165, 0.25, 0.4778]], "relaxed_in": "r²SCAN+rVV10", "starting_structure": "a calculated one from the Alexandria database"}, "values": {"band_gap_eV": 0.76, "gap_type": "indirect", "valence_top_at": "zone-boundary point k = (0.5, 0, 0)", "conduction_bottom_at": "near k = (0.33, 0.12, 0.25)", "least_direct_gap_eV": 0.86, "least_direct_gap_at": "near k = (0.54, 0.06, −0.24)", "band_gap_with_spin_orbit_eV": null, "sizes_of_the_largest_moments_within_atomic_spheres_μB": {"Ni": 0.88, "Pa": 0.73}}, "ground_state": {"method": "r²SCAN+rVV10", "program": "dft", "energy_above_hull_meV_per_atom": 60, "band_gap_eV": 0.0, "band_gap_with_spin_orbit_eV": 0.0, "magnetic_order": "ferrimagnetic", "kind_of_order_is_decided_in_this_method": false}, "notes_on_the_results": {"notes": ["At their nearest, the two edges' k-points lie 0.25 Å⁻¹ apart.", "Both edges belong to the majority spin.", "The structure was relaxed as a metal's, since r²SCAN+rVV10 leaves it no gap.", "The remaining notes are on the crystal's structure and ground state.", "DFT often gives a metal weak moments that the real one lacks, so this one's may not be real.", "Spin–orbit coupling takes the ground state's density of states at the Fermi level from 0.33 to 0.49 per eV per atom.", "Spin–orbit coupling takes the ground state's largest spin moment from 0.32 to 0.20 μB."]}, "run_times": {"this_property": ["HSE06 single point with band energies, 4 runs (12 atoms, 48 k-points, spin-polarised): from 18 min to 28 min (both of those: bands at 5 k-points) on 32 vCPUs (Intel Xeon), summing to 96 min.", "PBEsol+U single point, 3 runs (12 atoms, 12 k-points, spin-polarised): 28 s to 3.8 min each on 4 vCPUs (Intel Xeon), summing to 6.2 min.", "PBEsol+U search for the lowest filling of the orbitals (12 atoms, 12 k-points, spin-polarised, light settings): 6.0 min on 4 vCPUs (Intel Xeon).", "Together these used 52 vCPU-hours."]}}